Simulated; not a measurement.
{"formula": "BaMgAsF", "space_group": "P4/nmm", "property": "Seebeck coefficient against doping and temperature", "of": {"carriers": "holes"}, "method": {"name": "Boltzmann equation at a constant relaxation time, on r²SCAN's bands with spin–orbit coupling", "program": "The DFT code and BoltzTraP2 26.3.1", "known_error": "In our only tests with gaps over 1 eV in r²SCAN, on three oxides and TiCoSb, whose gaps reach 2.2 eV, it fell short of all 14 measured coefficients, typically by a third. Our checks add no k-points between the lines that a note describes, so a value can occasionally be off by several times what they show, above all where many bands cross near an edge, as in a supercell."}, "notes": ["Each mass is that of one parabolic band with as many holes and the same conductivity or Seebeck coefficient.", "While one sign of carrier conducts, the coefficient depends on how the relaxation time changes with energy, and not on its length. The second set of values has scattering in proportion to the density of states, which in doped crystals missed measurements by more, nearly always falling short, and sometimes had the wrong sign.", "Doping only moves the Fermi level in the static crystal's bands, which is crude at 10²¹ per cm³. Phonon drag and polarons are left out, and whether the crystal can be so doped or so heated isn't calculated.", "The remaining notes are on the crystal's structure and ground state.", "The gap in r²SCAN is typically 20 to 30% too narrow, by our tests."], "caution": "Some of these results are doubtful; see the notes after them.", "structure": {"origin_choice": 2, "cell": {"a": 4.397, "c": 9.608}, "sites": [["Ba", "2c", 0.25, 0.25, 0.346], ["Mg", "2a", 0.75, 0.25, 0], ["As", "2c", 0.25, 0.25, 0.8401], ["F", "2b", 0.75, 0.25, 0.5]], "relaxed_in": "r²SCAN", "starting_structure": "a calculated one, made by putting other elements into a structure from the Materials Project or the Crystallography Open Database and relaxing it with the learned potential PET-OMat"}, "values": {"net_doping_per_cm3": [1e+18, 1e+19, 1e+20, 1e+21], "seebeck_coefficient_microvolt_per_K": {"300 K": [551, 354, 177, 58], "600 K": [661, 464, 272, 105], "900 K": [724, 526, 331, 155]}, "seebeck_coefficient_with_scattering_by_density_of_states_microvolt_per_K": {"300 K": [494, 297, 114, 27], "600 K": [590, 392, 202, 52], "900 K": [652, 454, 259, 90]}, "seebeck_coefficient_by_axis_microvolt_per_K": {"a": {"300 K": [551, 354, 177, 58], "600 K": [661, 463, 271, 105], "900 K": [724, 526, 330, 154]}, "c": {"300 K": [542, 354, 228, 95], "600 K": [761, 564, 376, 225], "900 K": [843, 645, 448, 255]}}, "conductivity_over_relaxation_time_1e18_per_ohm_m_s": {"300 K": [0.03, 0.29, 2.7, 22], "600 K": [0.024, 0.24, 2.3, 19], "900 K": [0.02, 0.2, 1.9, 16]}, "conductivity_over_relaxation_time_by_axis_1e18_per_ohm_m_s": {"a": {"300 K": [0.044, 0.44, 4.0, 33], "600 K": [0.036, 0.36, 3.5, 28], "900 K": [0.03, 0.3, 2.9, 24]}, "c": {"300 K": [9.8e-05, 0.00094, 0.0081, 0.1], "600 K": [0.00012, 0.0012, 0.012, 0.16], "900 K": [0.00016, 0.0016, 0.017, 0.21]}}, "undoped_seebeck_coefficient_microvolt_per_K": {"900 K": -444}, "undoped_seebeck_coefficient_with_scattering_by_density_of_states_microvolt_per_K": {"900 K": -971}, "undoped_seebeck_coefficient_by_axis_microvolt_per_K": {"a": {"900 K": -340}, "c": {"900 K": -1124}}, "undoped_conductivity_over_relaxation_time_1e18_per_ohm_m_s": {"900 K": 6.1e-05}, "undoped_conductivity_over_relaxation_time_by_axis_1e18_per_ohm_m_s": {"a": {"900 K": 7.9e-05}, "c": {"900 K": 2.4e-05}}, "undoped_carriers_of_each_sign_per_cm3": {"900 K": 880000000000000.0}, "fermi_level_below_the_valence_band_top_eV": {"300 K": [-0.1, -0.04, 0.03, 0.17], "600 K": [-0.27, -0.15, -0.02, 0.15], "900 K": [-0.47, -0.29, -0.1, 0.12]}, "conductivity_mass_in_electron_masses": {"300 K": [0.95, 0.96, 1.0, 1.3], "600 K": [1.2, 1.2, 1.2, 1.5], "900 K": [1.4, 1.4, 1.5, 1.7]}, "seebeck_mass_in_electron_masses": {"300 K": [1.6, 1.6, 1.7, 2.0], "600 K": [1.8, 1.8, 1.9, 1.9], "900 K": [2.0, 2.0, 2.0, 2.1]}, "highest_power_factor_over_relaxation_time_1e10_W_per_m_K2_s": {"300 K": 11, "600 K": 24, "900 K": 39}, "doping_at_that_power_factor_per_cm3": {"300 K": 4e+20, "600 K": 5e+20, "900 K": 1e+21}, "seebeck_coefficient_at_that_power_factor_microvolt_per_K": {"300 K": 103, "600 K": 157, "900 K": 155}, "gap_of_these_bands_eV": 1.86}, "ground_state": {"method": "r²SCAN", "program": "dft", "energy_above_hull_meV_per_atom": 0, "magnetic_order": "none"}, "notes_on_the_results": {"notes": ["The bands have a gap of 1.86 eV, against a gap of 1.96 eV without spin–orbit coupling.", "Within 0.3 eV of their top, the valence bands have maxima at Γ (one valley) and at Γ (one valley, 0.15 eV lower).", "The sums count the calculated bands' states within 1.2 eV of the band edges, with BoltzTraP2's limit on the Fermi function's argument (fd._FD_XMAX) set to 60. For the second set, our script finds the mean squared velocity at each energy in bins of 0.005 meV, on up to eight randomly shifted k-meshes.", "BoltzTraP2 interpolated the bands from 437 k-points that symmetry leaves distinct, and misses further points near the edges by about 1 meV. The crystal's lattice planes lie up to 9.6 Å apart, so each k-point near a band edge was put on a line of 16 across the zone, at right angles to those planes. As a check, the sums were repeated with lines of half as many, and with a Fourier series that is smoother from one line to the next, each time with other random shifts. That changes the given tables of Seebeck coefficients and conductivities by 3% or less, with a coefficient's size taken as at least 86 μV/K and at most 500.", "The undoped values hang on the gap, and the coefficient above all on the assumption that electrons and holes have the same relaxation time. At 900 K they hold only for a perfect crystal, since a real one's defects can outnumber so few carriers. At 300 and 600 K so few carriers cross the gap that they aren't given.", "The values without an axis are for grains of all orientations side by side. It can conduct under 5% as well along c as it does at best, so the coefficient there is of little use.", "The highest power factor is sought among the dopings of 10¹⁷ to 10²¹ per cm³ that give the coefficient the carriers' own sign, and leave the Fermi level within 0.5 eV of the gap. At 900 K it is still rising at one of those limits."]}, "run_times": {"this_property": ["r²SCAN+SOC single point with band energies, 3 runs (8 atoms, 64 k-points): from 10 s (bands at 30 k-points) to 20 s (bands at 93 k-points) on 16 vCPUs (AMD EPYC), summing to 42 s.", "r²SCAN+SOC single point with band energies, 2 runs (8 atoms, 64 k-points, bands at 139 k-points): 51 s to 2.6 min each on 4 vCPUs (Intel Xeon).", "BoltzTraP2, band interpolation and Boltzmann transport, 3 runs (8 atoms, 7 bands): from 11 s (235 irreducible k-points) to 12 s (437 irreducible k-points) on 4 vCPUs (AMD EPYC), summing to 35 s.", "BoltzTraP2, band interpolation and search for valleys (8 atoms, 7 bands, 165 irreducible k-points): 2 s on 4 vCPUs (Intel Xeon).", "Together these used 27 vCPU-minutes."]}}